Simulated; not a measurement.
{"formula": "LiCu2P2", "space_group": "I4/mmm", "property": "electron–phonon coupling and superconductivity", "method": {"name": "Harmonic phonons and their coupling to the electrons by linear response in r²SCAN, without spin–orbit coupling, and then the isotropic Eliashberg equations, with an assumed μ* of 0.13, the conventional value (arXiv:cond-mat/9604124), which we take at the phonons' root mean square energy", "program": "dft", "known_error": "In our tests on 39 superconductors it gave 0.3 to 5.5 times the measured transition temperature, and typically 1.3 times, on 20 its λ was typically 1.5 times the value inferred from experiment, and a few metals that hardly superconduct, or don't, got transitions of up to 12 K."}, "notes": ["The mesh of phonons stands for a supercell 12 Å wide. The electrons' smearing of 0.4 eV, with which the phonons were calculated, can hide a weak charge-density wave. For the sums over the Fermi surface, the phonons and their coupling were interpolated onto a much denser mesh.", "A transition temperature of zero means that none was found down to 0.1 K."], "caution": "Some of these results are doubtful; see the notes after them.", "values": {"electron_phonon_coupling_lambda": 0.22, "lambda_by_the_element_that_moves": {"Li": 0.04, "Cu": 0.1, "P": 0.08}, "three_lowest_branches_share_of_lambda_percent": 33, "most_strongly_coupled_share_of_the_zone_that_gives_half_of_lambda_percent": 40, "superconducting_temperature_K": 0.0, "superconducting_temperature_at_other_mu_star_K": {"0.10": 0, "0.16": 0}, "superconducting_temperature_anisotropic_K": 0.0, "sommerfeld_coefficient_with_phonon_enhancement_mJ_per_K2_per_mol_of_formula_units": 2.7, "states_of_both_spins_at_fermi_level_per_eV_per_atom": 0.18, "plasma_energy_eV": 4.9, "root_mean_square_fermi_speed_1e6_m_per_s": 0.84, "coupling_weighted_logarithmic_mean_phonon_energy_meV": 19, "coupling_weighted_root_mean_square_phonon_energy_meV": 26, "lambda_times_mean_square_phonon_energy_meV2": 150, "phonon_energy_below_which_half_of_lambda_lies_meV": 18, "highest_phonon_energy_meV": 65}, "structure": {"cell": {"a": 3.859, "c": 9.491}, "sites": [["Li", "2a", 0, 0, 0], ["Cu", "4d", 0, 0.5, 0.25], ["P", "4e", 0, 0, 0.3871]], "relaxed_in": "r²SCAN", "starting_structure": "a measured one from the Crystallography Open Database"}, "ground_state": {"method": "r²SCAN", "program": "dft", "energy_above_hull_meV_per_atom": 0, "magnetic_order": "none"}, "notes_on_the_results": {"notes": ["With an eighth of the points on the mesh for the Fermi surface, λ comes out within 1%. The full mesh's density of states is within 3% of the converged one. The phonons' own mesh wasn't refined. The phonons were calculated directly at none of the wavevectors that would double the primitive cell, so an instability there could be missed."]}, "run_times": {"this_property": ["r²SCAN single point (5 atoms, 147 k-points): 4 s on 4 vCPUs (AMD EPYC).", "r²SCAN relaxation (5 atoms, 512 k-points, 5 steps): 7 s on 4 vCPUs (AMD EPYC).", "r²SCAN relaxation (5 atoms, 1,600 k-points, 5 steps): 8 s on 16 vCPUs (AMD EPYC).", "r²SCAN DFPT electron–phonon coupling with its ground state, Boltzmann resistivity and Eliashberg equations (5 atoms, 9×9×9 k-mesh, 3×3×3 q-mesh, 22×22×22 fine k- and q-mesh): 12 min on 60 vCPUs (Intel Xeon).", "Together these used 12 vCPU-hours."]}}